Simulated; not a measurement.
{"formula": "K2Mn(OH)6", "space_group": "R-3", "property": "refractive index and optical absorption", "method": {"name": "r²SCAN+U by independent particles, moved to HSE06's gap, without excitons, local fields, phonons or spin–orbit coupling", "program": "dft", "known_error": "We have no test on magnets, and in our tests on 54 other crystals with direct gaps over 1.2 eV, it missed the refractive index measured below the gap by 3% on average."}, "notes": ["In a magnet one shift for all transitions is crude, and those within an ion's own shell, which colour many such crystals, are missing.", "The onsets share the error of HSE06's gap. In our tests on 44 magnetic insulators of 3d metals, HSE06 missed the measured gap, mostly an edge of absorption, by 0.7 eV on average, and was usually too wide.", "The remaining notes are on the crystal's structure and ground state.", "In our tests on oxides, the gap in r²SCAN with a U missed measured ones by 0.5 eV on average, and was about as often too wide as too narrow.", "r²SCAN+U can choose the wrong magnetic order, or give one to a crystal that really has none."], "structure": {"cell": {"a": 6.353, "c": 12.38}, "sites": [["K", "6c", 0, 0, 0.2885], ["Mn", "3a", 0, 0, 0], ["O", "18f", 0.0556, 0.4699, 0.7554], ["H", "18f", 0.0229, 0.5784, 0.7988]], "relaxed_in": "r²SCAN+U (U = 1.7 eV on Mn)", "starting_structure": "a calculated one from the Open Quantum Materials Database"}, "values": {"refractive_index_at_long_wavelengths": 1.75, "electronic_permittivity": 3.05, "refractive_index_at_589_nm": 1.79, "refractive_index_at_589_nm_by_polarisation": {"across c": 1.77, "along c": 1.81}, "birefringence_at_long_wavelengths": 0.033, "birefringence_at_589_nm": 0.038, "abbe_number": 26, "onset_of_direct_absorption_at_1_per_μm_eV": 4.74, "onset_above_band_gap_eV": 0.13, "onset_of_direct_absorption_at_10_per_μm_eV": 4.86, "direct_absorption_at_589_nm_per_μm": 0, "efficiency_of_an_ideal_solar_cell_0.5_μm_thick_by_direct_absorption_percent": 0.0}, "ground_state": {"method": "r²SCAN+U", "program": "dft", "energy_above_hull_meV_per_atom": 0, "magnetic_order": "antiferromagnetic"}, "notes_on_the_results": {"notes": ["Every transition is moved up by 1.34 eV, which makes the least direct gap 4.67 eV, as in HSE06. The band gap in HSE06 is 4.61 eV, and without phonons nothing is absorbed between the two.", "The transition across r²SCAN+U's least direct gap is forbidden or nearly so: its Kane energy 2|p|²/m is under 0.01 eV. The first transition at that point whose mean Kane energy is 1 eV or more lies 2.04 eV higher.", "The polarisations' onsets lie close together: their spread, from where one reaches 1 per μm to where all do, is 0.01 eV.", "Up to 12 eV, the mean ε₂, smoothed by 0.1 eV, has 8 peaks, of which the lowest in energy and the most prominent are 3.7 at 5.2 eV, 3.4 at 6.0 eV, 4.0 at 6.8 eV and 1.6 at 8.4 eV."]}, "run_times": {"this_property": ["HSE06 single point with band energies (30 atoms, 25 k-points, bands at 4 k-points, spin-polarised): 26 s on 16 vCPUs (AMD EPYC).", "r²SCAN+U single point with independent-particle optics (30 atoms, 200 k-points, 157 bands, k·p interpolation between the k-points, spin-polarised): 40 s on 16 vCPUs (AMD EPYC).", "r²SCAN+U single point with independent-particle optics (30 atoms, 200 k-points, 1 k-point for the optics, 52 empty bands, spin-polarised): 19 s on 16 vCPUs (AMD EPYC).", "Together these used 23 vCPU-minutes."]}}